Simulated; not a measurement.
{"formula": "GeSi", "crystal": "ordered SiGe", "space_group": "F-43m", "property": "how much a point defect lowers the lattice thermal conductivity", "of": {"defect": "Sb on Si's site", "site": "4c (0.25, 0.25, 0.25)", "charge": 1, "unpaired_electrons": 0, "guest's_distance_from_that_site_in_r²SCAN_Å": 0.0, "masses_amu": {"Sb": 121.8, "Si": 28.1}, "1e20_per_cm3_as_percent_of_the_atoms": 0.21}, "series": ["Defects on Si's site in ordered SiGe, at a charge of +1, as scatterers of heat", "Sb on Si's site in ordered SiGe, at each charge, as a scatterer of heat", "Sb on Si's site in different crystals, at a charge of +1, as a scatterer of heat"], "method": {"programs": "VASP 6.6.1 for the forces, phono3py 4.13 for three-phonon scattering and the Boltzmann equation, FourPhonon 1.3 for four-phonon scattering, and our own scripts for the sum over the three lowest branches, isotope scattering (by Tamura's formula), relaxations, force constants and T-matrix", "steps": ["The defect's spin and starting structure were taken from a separate search of ours in VASP, among several structures. By that search's energies in r²SCAN, set against HSE06's band edges, this is its stable charge for Fermi levels from 0 to 1.07 eV above the valence-band top, in a gap of 1.09 eV.", "It was relaxed in r²SCAN in supercells of 64 and 216 sites, and from r²SCAN's structure in HSE06 and in PBEsol in 64, each at that method's own lattice constants, in a uniform background charge. Since one k-point can distort a defect in the small supercell, r²SCAN relaxed it there with 4 symmetric ones, and the force that one alone then leaves was taken out of the other two methods' relaxations. Its distances and stretching constants are given for the large supercell in r²SCAN, and for the small one in the other two.", "In each of those, force constants were calculated for the guest and its first neighbours, and for any far-moved or spin-bearing atoms and their neighbours, by moves of ±0.02 Å, with symmetry used for equivalent atoms. In r²SCAN's small supercell that was done for the nearest 17 atoms, out to about the second neighbours, and every method takes the outer ones' part from there. HSE06 and PBEsol take the change from the small supercell to the large one from r²SCAN. Further out, to about 11 Å, the change in the force constants comes from the defect's strain and the pure crystal's third-order constants.", "Each phonon's rate of scattering is the T-matrix's, which holds to all orders for one defect in an endless crystal (after Mingo and others, 2010). It's averaged over the defect's orientations, multiplied by the concentration, and added to the phonon's other rates. A rate that is given for a frequency is a weighted mean over the phonons within about 12% of it, each scaled to it as the fourth power (or within about 20% and as the square, for the pure crystal's). So near a sharp resonance it can be far from the rate at that very frequency. Mass and bonds interfere, so their separate parts don't add up to the whole. A resonance here is a frequency at which one scattering channel's phase shift rises through an odd multiple of π/2, where that channel scatters as strongly as it can. It may be sharp or very broad, and is counted only if the shift goes on by at least 0.1π before it falls back. The shifts are found with the crystal's spectrum smoothed over about 0.2% of its highest frequency, so a resonance that needs a sharper feature of that spectrum, such as a flat band's edge, isn't counted. In 200 tests on coarser grids of frequencies and wavevectors, 96% gave the same result within 3%. In the others the lowest resonance moved by up to 60%, or was found on only one grid.", "The pure crystal was relaxed in each method, at 0 K and with no thermal expansion. HSE06's was relaxed in r²SCAN with the hybrid's change in the forces and stress added, as found in a supercell of 64 atoms.", "Its harmonic force constants come from moving each atom by ±0.02 Å, in r²SCAN in a supercell of 216 atoms. HSE06's and PBEsol's are those, plus the method's own difference from r²SCAN in 64 atoms. Each supercell has one k-point, away from Γ, and a cutoff of 420 eV. The host's Ge has its d shell in the PAW core. The dipoles' long-range part has VASP's Born charges in PBEsol, and the electronic permittivity in r²SCAN from our DFT code.", "Its third- and fourth-order constants were fitted to the forces in small, randomly shaken supercells, in r²SCAN and in PBEsol. HSE06 has no fit of its own. It takes r²SCAN's, with the third order multiplied by 1.01, the ratio of the two methods' cubic forces in one shaken supercell.", "The conductivity is the lattice's alone, with three-phonon, four-phonon and natural isotope scattering, and is a mean over directions unless one is named. Relaxation times were summed over a mesh of 29,791 wavevectors, except in the three lowest branches, which our own script summed over 6,000 distinct ones that crowd towards Γ. There the three- and four-phonon rates are interpolated, with the three-phonon ones near Γ calculated on meshes two and four times as fine. For longer waves than were calculated, both are taken to fall as the square of the frequency. What the full solution of the Boltzmann equation adds to the relaxation times' result was taken from a mesh of 9,261 wavevectors, and the tunnelling between branches was added."], "known_error": "This method missed our pass mark against measurements at 300 K. For 11 impurities that give few free carriers, r²SCAN's added thermal resistivity is typically off by a factor of 1.6, either way, where the mark was 1.5. The worst three are off by 2.5 to 3, and the conductivity itself typically by 22%. Of 21 pairs of their samples that differ clearly, 15 are in the right order. A twelfth impurity gave no result. It's much worse for dopants that give free carriers. For five in Si, 3C-SiC and GaN, the measured added resistivity is typically four times r²SCAN's, and can be far more, probably because the carriers' own scattering is left out. So these values aren't those of a crystal with that many free carriers. The change in the force constants is cut off beyond the nearest atoms, in every method alike. Against r²SCAN's own forces for a frozen sound wave, on ten dopants, that put the bonds' part of the scattering off by about 10% in the middle of the acoustic band, and by a typical factor of 1.5 (2.7 at worst) at the lowest frequencies tested, either way. Against published calculations of 12 defects, r²SCAN's added resistivity is within 40% for nine. For three shallow dopants it's about two to four times smaller than theirs, which we haven't explained."}, "results": {"r²SCAN": {"mean_conductivity_at_300_K_without_free_carriers_W_per_m_K": {"pure": 128, "1e17 per cm³": 127, "1e18 per cm³": 122, "1e19 per cm³": 98.4, "1e20 per cm³": 54.5, "1e21 per cm³": 22.0}, "defects_per_cm3_that_lower_it_by": {"a tenth": 2.8e+18, "half": 6.2e+19}, "with_1e20_defects_per_cm3": {"fall_at_300_K_percent": 57, "added_thermal_resistivity_at_300_K_m_K_per_kW": 11, "conductivity_at_300_K_with_part_of_the_scattering_W_per_m_K": {"the change of mass alone": 59.0, "the change of the bonds alone": 103}, "other_conductivities_W_per_m_K": {"at 200 K": {"pure": 194, "with_defects": 76.6}, "at 400 K": {"pure": 95.0, "with_defects": 44.0}, "at 600 K": {"pure": 61.1, "with_defects": 32.5}, "with boundaries that limit free paths to 20 nm, at 300 K": {"pure": 10.5, "with_defects": 8.43}, "with boundaries that limit free paths to 100 nm, at 300 K": {"pure": 29.5, "with_defects": 17.9}, "with boundaries that limit free paths to 1000 nm, at 300 K": {"pure": 73.1, "with_defects": 31.5}}, "below_which_half_of_the_heat_is_carried_by_relaxation_times_at_300_K": {"frequency_THz": {"pure": 2.1}, "free_path_nm": {"pure": 780}}, "mean_scattering_rates_of_phonons_at_300_K_per_ns": {"0.5 THz": {"by_the_defects": 0.018, "by_their_mass_alone": 0.017, "by_their_bonds_alone": 0.00081, "in_the_pure_crystal": 0.74}, "1 THz": {"by_the_defects": 0.38, "by_their_mass_alone": 0.33, "by_their_bonds_alone": 0.016, "in_the_pure_crystal": 1.9}, "1.5 THz": {"by_the_defects": 3.5, "by_their_mass_alone": 2.5, "by_their_bonds_alone": 0.12, "in_the_pure_crystal": 2.6}, "2 THz": {"by_the_defects": 50, "by_their_mass_alone": 20, "by_their_bonds_alone": 0.81, "in_the_pure_crystal": 4.0}, "3 THz": {"by_the_defects": 60, "by_their_mass_alone": 52, "by_their_bonds_alone": 24, "in_the_pure_crystal": 22}, "4 THz": {"by_the_defects": 35, "by_their_mass_alone": 26, "by_their_bonds_alone": 13, "in_the_pure_crystal": 33}}}, "lowest_resonance": {"frequency_THz": 2.4}, "the_guest's_neighbours": [{"to": "4 Ge", "distance_Å": 2.62, "stretching_constant_eV_per_Å2": 6.6}], "Si's_neighbours_in_the_pure_crystal": [{"to": "4 Ge", "distance_Å": 2.4, "stretching_constant_eV_per_Å2": 7.3}], "principal_stiffnesses_against_moving_that_atom_alone_eV_per_Å2": {"Sb": [12.0, 12.0, 12.0], "Si in the pure crystal": [13.1, 13.1, 13.1]}}, "HSE06": {"mean_conductivity_at_300_K_without_free_carriers_W_per_m_K": {"pure": 133, "1e17 per cm³": 133, "1e18 per cm³": 128, "1e19 per cm³": 103, "1e20 per cm³": 58.1, "1e21 per cm³": 23.8}, "defects_per_cm3_that_lower_it_by": {"a tenth": 2.8e+18, "half": 6.5e+19}, "with_1e20_defects_per_cm3": {"fall_at_300_K_percent": 56, "added_thermal_resistivity_at_300_K_m_K_per_kW": 9.7, "conductivity_at_300_K_with_part_of_the_scattering_W_per_m_K": {"the change of mass alone": 62.3, "the change of the bonds alone": 109}, "other_conductivities_W_per_m_K": {"at 200 K": {"pure": 203, "with_defects": 82.2}, "at 400 K": {"pure": 99.5, "with_defects": 46.8}, "at 600 K": {"pure": 64.4, "with_defects": 34.5}, "with boundaries that limit free paths to 20 nm, at 300 K": {"pure": 10.7, "with_defects": 8.69}, "with boundaries that limit free paths to 100 nm, at 300 K": {"pure": 30.5, "with_defects": 18.6}, "with boundaries that limit free paths to 1000 nm, at 300 K": {"pure": 75.5, "with_defects": 32.8}}, "below_which_half_of_the_heat_is_carried_by_relaxation_times_at_300_K": {"frequency_THz": {"pure": 2.2}, "free_path_nm": {"pure": 810}}, "mean_scattering_rates_of_phonons_at_300_K_per_ns": {"0.5 THz": {"by_the_defects": 0.017, "by_their_mass_alone": 0.016, "by_their_bonds_alone": 0.00067, "in_the_pure_crystal": 0.68}, "1 THz": {"by_the_defects": 0.36, "by_their_mass_alone": 0.32, "by_their_bonds_alone": 0.013, "in_the_pure_crystal": 1.9}, "1.5 THz": {"by_the_defects": 3.3, "by_their_mass_alone": 2.5, "by_their_bonds_alone": 0.1, "in_the_pure_crystal": 2.6}, "2 THz": {"by_the_defects": 44, "by_their_mass_alone": 19, "by_their_bonds_alone": 0.66, "in_the_pure_crystal": 3.8}, "3 THz": {"by_the_defects": 59, "by_their_mass_alone": 53, "by_their_bonds_alone": 22, "in_the_pure_crystal": 22}, "4 THz": {"by_the_defects": 34, "by_their_mass_alone": 26, "by_their_bonds_alone": 11, "in_the_pure_crystal": 30}}}, "lowest_resonance": {"frequency_THz": 2.4}, "the_guest's_neighbours": [{"to": "4 Ge", "distance_Å": 2.6, "stretching_constant_eV_per_Å2": 7.2}], "Si's_neighbours_in_the_pure_crystal": [{"to": "4 Ge", "distance_Å": 2.4, "stretching_constant_eV_per_Å2": 7.7}], "principal_stiffnesses_against_moving_that_atom_alone_eV_per_Å2": {"Sb": [12.5, 12.5, 12.5], "Si in the pure crystal": [13.5, 13.5, 13.5]}}, "PBEsol": {"mean_conductivity_at_300_K_without_free_carriers_W_per_m_K": {"pure": 107, "1e17 per cm³": 107, "1e18 per cm³": 103, "1e19 per cm³": 84.0, "1e20 per cm³": 49.7, "1e21 per cm³": 21.0}, "defects_per_cm3_that_lower_it_by": {"a tenth": 2.8e+18, "half": 7.8e+19}, "with_1e20_defects_per_cm3": {"fall_at_300_K_percent": 54, "added_thermal_resistivity_at_300_K_m_K_per_kW": 11, "conductivity_at_300_K_with_part_of_the_scattering_W_per_m_K": {"the change of mass alone": 53.9, "the change of the bonds alone": 87.6}, "other_conductivities_W_per_m_K": {"at 200 K": {"pure": 168, "with_defects": 70.6}, "at 400 K": {"pure": 77.5, "with_defects": 39.3}, "at 600 K": {"pure": 48.1, "with_defects": 28.1}, "with boundaries that limit free paths to 20 nm, at 300 K": {"pure": 9.7, "with_defects": 7.91}, "with boundaries that limit free paths to 100 nm, at 300 K": {"pure": 26.1, "with_defects": 16.5}, "with boundaries that limit free paths to 1000 nm, at 300 K": {"pure": 61.0, "with_defects": 28.5}}, "below_which_half_of_the_heat_is_carried_by_relaxation_times_at_300_K": {"frequency_THz": {"pure": 1.9}, "free_path_nm": {"pure": 840}}, "mean_scattering_rates_of_phonons_at_300_K_per_ns": {"0.5 THz": {"by_the_defects": 0.023, "by_their_mass_alone": 0.021, "by_their_bonds_alone": 0.0011, "in_the_pure_crystal": 0.9}, "1 THz": {"by_the_defects": 0.52, "by_their_mass_alone": 0.43, "by_their_bonds_alone": 0.023, "in_the_pure_crystal": 2.1}, "1.5 THz": {"by_the_defects": 6.5, "by_their_mass_alone": 4.0, "by_their_bonds_alone": 0.2, "in_the_pure_crystal": 2.7}, "2 THz": {"by_the_defects": 130, "by_their_mass_alone": 52, "by_their_bonds_alone": 2.5, "in_the_pure_crystal": 7.5}, "3 THz": {"by_the_defects": 37, "by_their_mass_alone": 29, "by_their_bonds_alone": 26, "in_the_pure_crystal": 34}, "4 THz": {"by_the_defects": 33, "by_their_mass_alone": 23, "by_their_bonds_alone": 14, "in_the_pure_crystal": 35}}}, "lowest_resonance": {"frequency_THz": 2.1}, "the_guest's_neighbours": [{"to": "4 Ge", "distance_Å": 2.62, "stretching_constant_eV_per_Å2": 6.6}], "Si's_neighbours_in_the_pure_crystal": [{"to": "4 Ge", "distance_Å": 2.41, "stretching_constant_eV_per_Å2": 7.2}], "principal_stiffnesses_against_moving_that_atom_alone_eV_per_Å2": {"Sb": [11.2, 11.2, 11.2], "Si in the pure crystal": [12.3, 12.3, 12.3]}}}, "agreement": "At 300 K, 1e20 of these defects per cm³ lower the mean conductivity by 57% in r²SCAN, 56% in HSE06 and 54% in PBEsol. So the methods agree closely on the added resistivity, whose largest value is 1.11 times the smallest. Beside that of the Si that it replaces, the guest's mean stiffness is 8% lower in r²SCAN, 7% lower in HSE06 and 9% lower in PBEsol. In every method the change of mass alone scatters more than that of the bonds. The lowest resonance is at 2.4 THz in r²SCAN, 2.4 THz in HSE06 and 2.1 THz in PBEsol.", "structure": {"host": {"cell_in_Å": {"r²SCAN": {"a": 5.553}, "HSE06": {"a": 5.546}, "PBEsol": {"a": 5.56}}, "sites_in_r²SCAN": [["Ge", "4a", 0.0, 0.0, 0.0], ["Si", "4c", 0.25, 0.25, 0.25]], "starting_structure": "a calculated one from the Materials Project"}, "the_guest's_place_in_r²SCAN_as_fractions_of_the_cell": [0.25, 0.25, 0.25], "nearby_atoms_in_r²SCAN_in_Å_from_the_guest_with_x_along_a_and_y_in_the_plane_of_a_and_b": [["Sb", 0.0, 0.0, 0.0], ["Ge", -1.51, -1.51, -1.51], ["Ge", 1.51, 1.51, -1.51], ["Ge", 1.51, -1.51, 1.51], ["Ge", -1.51, 1.51, 1.51], ["Si", 2.81, 2.81, 0.02], ["Si", -2.82, -2.82, 0.02], ["Si", -2.82, 0.01, -2.81], ["Si", -0.02, 2.81, -2.81], ["Si", 2.81, 0.01, 2.82], ["Si", -0.02, -2.82, 2.82], ["Si", 2.81, -2.82, -0.01], ["Si", 0.01, -2.82, -2.81], ["Si", 2.81, -0.02, -2.81], ["Si", -2.82, 2.81, -0.01], ["Si", -2.82, -0.02, 2.82], ["Si", 0.01, 2.81, 2.82]]}, "notes": {"on all the methods": ["These values are for this defect alone, spread at random, with no clusters or precipitates. The higher concentrations may be far more than the crystal can dissolve.", "A charged defect comes with free carriers or with other defects that balance its charge, and their own scattering is left out, as is any heat that carriers conduct. For a shallow dopant, the free carriers can scatter more than the dopant does.", "Spin–orbit coupling is left out.", "In r²SCAN, the added resistivity at 1e20 per cm³ changes by 1.3% without the finest mesh of wavevectors, by relaxation times, and by 0.71% if the second neighbours' own force constants come from the strain alone.", "The real material's atoms are disordered, which scatters phonons strongly. This ordered model conducts much better, so a defect lowers its conductivity by a larger share.", "The pure crystal's own force constants and scattering rates were calculated once beforehand, in 105 core-hours, which the runs below leave out.", "VASP prints its BRMIX warning once in a charged cell's first, rough run, since that starts from neutral atoms' density. That one is harmless."]}, "run_times": ["r²SCAN relaxation in VASP, 2 runs (64 to 216 atoms): 280 to 517 s each on 32 vCPUs (Intel Xeon).", "r²SCAN relaxation in VASP (64 atoms): 61 s on 16 vCPUs (AMD EPYC).", "r²SCAN force constants in VASP (64 atoms): 451 s on 16 vCPUs (AMD EPYC).", "the change in the force constants, and the supercell's stability, 4 runs: 2 to 3 s each on 4 vCPUs (AMD EPYC).", "r²SCAN force constants in VASP, 2 runs (216 atoms): 1,158 to 1,457 s each on 32 vCPUs (AMD EPYC, Intel Xeon).", "the T-matrix, and the Boltzmann equation in phono3py, 3 runs: 358 to 437 s each on 16 vCPUs (AMD EPYC).", "the scattering's phase shifts, for any resonances, 3 runs: 104 to 113 s each on 16 vCPUs (AMD EPYC).", "HSE06 relaxation in VASP (64 atoms): 253 s on 16 vCPUs (AMD EPYC).", "HSE06 force constants in VASP (64 atoms): 1,297 s on 16 vCPUs (AMD EPYC).", "PBEsol relaxation in VASP (64 atoms): 48 s on 16 vCPUs (AMD EPYC).", "PBEsol force constants in VASP (64 atoms): 185 s on 16 vCPUs (AMD EPYC)."]}